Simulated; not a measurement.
{"formula": "Sr3CaPo4", "space_group": "Cmmm", "property": "refractive index and optical absorption", "method": {"name": "r²SCAN+rVV10 by independent particles, moved to HSE06's gap, without excitons, local fields, phonons or spin–orbit coupling", "program": "dft", "known_error": "In our tests on 54 crystals with direct gaps over 1.2 eV, it missed the refractive index measured below the gap by 3% on average, while Abbe numbers were about a quarter too high, and absorption near the edge was often only half the measured."}, "notes": ["If p, d or f levels of Po form a band edge, spin–orbit coupling mixes them, which can brighten a weak or forbidden transition, though not one that parity forbids.", "The onsets share the error of HSE06's gap. We have no test against measurement on compounds of Po or At, and in our tests on 56 of Tl, Pb or Bi, HSE06 without spin–orbit coupling missed the measured gap by 0.5 eV on average, and was usually too wide.", "The remaining notes are on the crystal's structure and ground state.", "Nearly all the compounds of Po from which the hull is built are copies of like elements' compounds, so a missing competing phase is likelier than usual.", "Without spin–orbit coupling, the gap in r²SCAN+rVV10 of a compound of Pb, Bi or Po can be far wider than the real one, as it is in PbTe and Bi₂Te₃.", "With spin–orbit coupling a gap in r²SCAN+rVV10 is usually too narrow, so it needn't be nearer the real one than the gap without."], "caution": "Some of these results are doubtful; see the notes after them.", "structure": {"cell": {"a": 9.528, "b": 13.473, "c": 4.763}, "sites": [["Sr", "2a", 0, 0, 0], ["Sr", "4f", 0.25, 0.25, 0.5], ["Ca", "2b", 0.5, 0, 0], ["Po", "4h", 0.2584, 0, 0.5], ["Po", "4i", 0, 0.2542, 0]], "relaxed_in": "r²SCAN+rVV10", "starting_structure": "a guess, made by putting other elements into another crystal's structure, with its cell estimated from like compounds, by learned potentials and a fit to DFT's volumes"}, "values": {"refractive_index_at_long_wavelengths": 2.51, "electronic_permittivity": 6.31, "refractive_index_at_589_nm": 2.76, "birefringence_at_long_wavelengths": 0.001, "birefringence_at_589_nm": 0.002, "abbe_number": null, "onset_of_direct_absorption_at_1_per_μm_eV": 2.68, "onset_above_band_gap_eV": 0.52, "onset_of_direct_absorption_at_10_per_μm_eV": 3.13, "direct_absorption_at_589_nm_per_μm": 0, "efficiency_of_an_ideal_solar_cell_0.5_μm_thick_by_direct_absorption_percent": 7.0}, "ground_state": {"method": "r²SCAN+rVV10", "program": "dft", "energy_above_hull_meV_per_atom": 7, "magnetic_order": "none"}, "notes_on_the_results": {"notes": ["Every transition is moved up by 0.31 eV, which makes the least direct gap 2.17 eV, as in HSE06. That is also its band gap, to within 0.02 eV.", "The transition across r²SCAN+rVV10's least direct gap, at Γ, is weak: its Kane energy 2|p|²/m is 0.01 eV, as a mean over polarisations (0.01 along a, 0.00 along b and 0.03 along c). That is summed over the 3 transitions within about 0.03 eV of the lowest. The first transition at that point whose mean Kane energy is 1 eV or more lies 0.48 eV higher.", "Direct absorption that is under 1 per μm, but can still matter in a thick piece, begins at the least direct gap of 2.17 eV.", "Up to 9 eV, the mean ε₂, smoothed by 0.1 eV, has a peak of 11 at 5.2 eV.", "The mean index rises by 0.2629 from 656 to 486 nm, for an Abbe number of 6.7, which doesn't count, since the crystal absorbs at or near those wavelengths.", "Sunlight (AM1.5G) offers 11.3 mA/cm² above the band gap of 2.16 eV, of which a film 500 nm thick on a mirror, with no reflection at its front, absorbs 4.1. With only the radiative loss of a perfect absorber with that gap, a film's efficiency would be 7.0%.", "Spin–orbit coupling, which is left out, narrows the least direct gap by 0.84 eV, and may move the onsets by as much. The absorption at 589 nm could then be much stronger. A solar cell's efficiency could be far from this one."]}, "run_times": {"this_property": ["HSE06 single point with band energies (8 atoms, 45 k-points, bands at 1 k-point): 22 s on 16 vCPUs (Intel Xeon).", "r²SCAN+rVV10 single point with independent-particle optics, 2 runs (8 atoms, 54 k-points): 40 s (1 k-point for the optics, 38 empty bands) and 10 min (72 empty bands, k·p interpolation between the k-points) on 4 vCPUs (Intel Xeon).", "Together these used 49 vCPU-minutes."]}}